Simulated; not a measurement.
{"formula": "Ge(TeO3)2", "space_group": "P2_1/c", "property": "refractive index and optical absorption", "method": {"name": "r²SCAN by independent particles, moved to HSE06's gap, without excitons, local fields, phonons or spin–orbit coupling", "program": "dft", "known_error": "In our tests on 54 crystals with direct gaps over 1.2 eV, it missed the refractive index measured below the gap by 3% on average, while Abbe numbers were about a quarter too high, and absorption near the edge was often only half the measured."}, "notes": ["If p, d or f levels of Te form a band edge, spin–orbit coupling mixes them, which can brighten a weak or forbidden transition, though not one that parity forbids.", "Coordinates of k are in the reciprocal axes of the conventional cell.", "The remaining notes are on the crystal's structure and ground state.", "The gap in r²SCAN is typically 20 to 30% too narrow, by our tests."], "caution": "Some of these results are doubtful; see the notes after them.", "structure": {"cell": {"a": 5.248, "b": 7.131, "c": 8.951, "beta": 124.49}, "sites": [["Ge", "2a", 0, 0, 0], ["Te", "4e", 0.3001, 0.1566, 0.7804], ["O", "4e", 0.1867, 0.0877, 0.2384], ["O", "4e", 0.274, 0.7076, 0.588], ["O", "4e", 0.2884, 0.1475, 0.9888]], "relaxed_in": "r²SCAN", "starting_structure": "a measured one from the Crystallography Open Database"}, "values": {"refractive_index_at_long_wavelengths": 1.92, "electronic_permittivity": 3.67, "refractive_index_at_589_nm": 1.96, "refractive_index_at_589_nm_by_polarisation": {"along b": 1.93, "nearly perpendicular to the ab plane": 1.94, "at 3° from a": 2.0}, "birefringence_at_long_wavelengths": 0.063, "birefringence_at_589_nm": 0.07, "abbe_number": 32, "onset_of_direct_absorption_at_1_per_μm_eV": 5.45, "onset_above_band_gap_eV": 0.07, "onset_of_direct_absorption_at_10_per_μm_eV": 5.54, "direct_absorption_at_589_nm_per_μm": 0, "efficiency_of_an_ideal_solar_cell_0.5_μm_thick_by_direct_absorption_percent": 0.0}, "ground_state": {"method": "r²SCAN", "program": "dft", "energy_above_hull_meV_per_atom": 0, "magnetic_order": "none"}, "notes_on_the_results": {"notes": ["Every transition is moved up by 0.92 eV, which makes the least direct gap 5.45 eV, as in HSE06. The band gap in HSE06 is 5.38 eV, and without phonons nothing is absorbed between the two.", "The transition across r²SCAN's least direct gap, at a point near k = (0.14, 0.29, −0.07), is weak: its Kane energy 2|p|²/m is 0.97 eV, as a mean over polarisations. The first transition at that point whose mean Kane energy is 1 eV or more lies 0.21 eV higher. But absorption is strong just above that gap, so the transition across the least direct gap doesn't describe the edge.", "The polarisations' onsets lie close together: their spread, from where one reaches 1 per μm to where all do, is 0.07 eV.", "Up to 12 eV, the mean ε₂, smoothed, has peaks of 4.0 at 5.9 eV and 4.9 at 8.3 eV.", "Spin–orbit coupling, which is left out, narrows the least direct gap by 0.07 eV, and may move the onsets by as much.", "The onsets share the error of HSE06's gap. In our tests on crystals other than halides to which it gave 4 to 6 eV, HSE06 missed 14 measured band gaps by 0.4 eV on average, nearly always too narrow, and 28 edges of absorption by as much, either way."]}, "run_times": {"this_property": ["HSE06 single point with band energies (18 atoms, 24 k-points, bands at 4 k-points): 51 s on 16 vCPUs (AMD EPYC).", "r²SCAN single point with independent-particle optics, 2 runs (18 atoms, 60 k-points): 19 s (1 k-point for the optics, 36 empty bands) and 4.5 min (58 empty bands) on 4 vCPUs (AMD EPYC).", "Together these used 33 vCPU-minutes."]}}